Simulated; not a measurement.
{"formula": "Pt3Ge0.25Ga0.75", "space_group": "I4/mcm", "property": "random alloy", "of": {"alloy": "Pt3Ge1-xGax", "x": 0.75}, "method": {"name": "r²SCAN on a special quasirandom cell of 64 atoms, at 0 K and without the entropy of mixing", "program": "The DFT code, and icet 4.0 for the arrangement", "known_error": "We have no test on such alloys, and in our tests on eight alloys of two metals, the mixing energy missed the measured or fitted one by 17 meV per atom on average, and by 48 in Cu–Au."}, "notes": ["Neither end member was found to have moments, and the cell was calculated without spin.", "The cell holds only 4 Ge atoms, so it is a rough stand-in for a random alloy.", "The distances are means over each shared site's 12 nearest atoms.", "The formation energy is relative to fcc Pt, α-Ga and diamond Ge."], "values": {"mixing_energy_meV_per_atom": -4.5, "interaction_parameter_eV_per_shared_site": -0.096, "formation_energy_eV_per_atom": -0.439, "density_g_per_cm3": 18.1, "volume_Å3_per_atom": 15.04, "volume_above_vegards_law_percent": 0.0, "mean_nearest_neighbour_distances_Å": {"Pt–Ge": 2.78, "Pt–Ga": 2.78}}, "structure": {"cell": {"a": 5.512, "c": 7.92}, "sites": [["Pt", "4a", 0, 0, 0.25], ["Pt", "8h", 0.204, 0.704, 0], [{"Ge": 0.25, "Ga": 0.75}, "4b", 0, 0.5, 0.25]], "relaxed_in": "r²SCAN", "starting_structure": "one between the relaxed Pt3Ge and Pt3Ga, both begun in the structure of Pt3Ge, which is a calculated one from the Materials Project"}, "ground_state": {"method": "r²SCAN", "program": "dft", "energy_above_hull_meV_per_atom": 1}, "notes_on_the_results": {"notes": ["By a learned potential, Pt3Ge would distort in this structure and gain 15 meV per atom. Its energy and volume leave that out, while the alloy's cell was free to distort, so the mixing energy may be too low, and the departure from Vegard's law may be the distortion's.", "Among measured and predicted phases the hull is of Pt3Ga (P4/mbm), Pt2Ge (I4/mmm) and Pt, and lies 6 meV per atom below the end members in this structure, from which the mixing energy is taken.", "The mixing energy takes the end members on the cell's own k-points, and would be −4.6 meV per atom with them on their usual meshes. In our tests on small cells of metals, the k-points left errors of up to 4 meV per atom in the mixing energy.", "The structure is the supercell's average, in Pt3Ge's symmetry, and the atoms lie up to 0.13 Å from its sites. A learned potential took the relaxation's first steps, and DFT finished it.", "Another structure of this formula, one from Alexandria in space group P4/mmm, lies 26 meV per atom above the crystal."]}, "run_times": {"this_property": ["r²SCAN single point, 5 runs (8 atoms): from 8 s (75 k-points, spin-polarised) to 15 s (9×9×9 k-mesh) on 4 vCPUs (AMD EPYC), summing to 57 s.", "r²SCAN relaxation (8 atoms, 7×7×7 k-mesh, 7 steps): 16 s on 4 vCPUs (AMD EPYC).", "r²SCAN single point with band energies, 3 runs (8 atoms, 7×7×7 k-mesh): from 9 s (bands at 13 k-points) to 21 s (bands at 163 k-points) on 4 vCPUs (AMD EPYC), summing to 40 s.", "r²SCAN single point with band energies (8 atoms, 7×7×7 k-mesh, bands at 572 k-points): 16 s on 16 vCPUs (AMD EPYC).", "r²SCAN single point with density of states (8 atoms, 6×6×6 k-mesh, 12×12×12 k-mesh for the density of states): 14 s on 4 vCPUs (AMD EPYC).", "r²SCAN+SOC single point with density of states (8 atoms, 6×6×6 k-mesh, 12×12×12 k-mesh for the density of states): 13 s on 16 vCPUs (AMD EPYC).", "r²SCAN+SOC single point with band energies (8 atoms, 6×6×6 k-mesh, bands at 10 k-points): 10 s on 16 vCPUs (AMD EPYC).", "The learned potential PET-MAD, first guess at the structure, which DFT may not use (8 atoms): 15 s on 4 vCPUs (Intel Xeon).", "r²SCAN single point, 7 runs (8 atoms): from 4 s (7×7×7 k-mesh, light settings) to 20 s (10×10×10 k-mesh) on 4 vCPUs (AMD EPYC), summing to 76 s.", "r²SCAN single point (64 atoms, 5×5×5 k-mesh): 5.6 min on 16 vCPUs (AMD EPYC).", "r²SCAN relaxation (8 atoms, 7×7×7 k-mesh, 5 steps): 16 s on 4 vCPUs (AMD EPYC).", "r²SCAN relaxation (64 atoms, 48 k-points, 7 steps): 7.6 min on 16 vCPUs (AMD EPYC).", "r²SCAN single point with band energies (8 atoms, 7×7×7 k-mesh, bands at 163 k-points): 22 s on 4 vCPUs (AMD EPYC).", "The learned potential PET-MAD, relaxations of the shaken end members, with the choice of their supercell (64 atoms): 91 s on 4 vCPUs (AMD EPYC).", "icet and the learned potential PET-MAD, search for a special quasirandom structure, and its relaxation to start DFT from (64 atoms): 35 s on 4 vCPUs (Intel Xeon).", "Together these used 4.1 vCPU-hours.", "Of these, the runs added for a random alloy's supercell (methods run: r²SCAN, a learned potential) used 4.0 vCPU-hours.", "A calculation may also rest on runs that weren't added for it.", "Its runs, timed or not, include those on its pure end members."]}}